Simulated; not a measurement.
{"formula": "Hf2GaSb3", "space_group": "P-4m2", "property": "electric field gradients and quadrupole couplings", "method": {"name": "r²SCAN", "program": "dft", "known_error": "In our tests on 74 crystals, 83 quadrupole couplings of various elements lay typically 10% from the measured ones, and within 25% four times in five, though small ones can be far off."}, "notes": ["The gradients are for atoms at rest. Vzz is the tensor's principal value of largest size. A coupling is the size of eQVzz/h, for the isotope's tabulated quadrupole moment Q (Stone, IAEA, INDC(NDS)-0833, 2021). A site's number counts its element's sites in the structure's order.", "Spin–orbit coupling is left out, which can move the gradients at and beside Hf and Sb. In our tests it moved some heavy elements' by next to nothing, and Bi's in Bi₂Se₃ by over half."], "caution": "Some of these results are doubtful; see the notes after them.", "values": {"sites": {"Hf": {"Vzz_1e21_V_per_m2": 4.06, "asymmetry": 0.84, "isotope": "177Hf", "quadrupole_coupling_size_MHz": 331, "highest_NQR_line_MHz": 65.5}, "Ga": {"Vzz_1e21_V_per_m2": -11.0, "asymmetry": 0.0, "isotope": "69Ga", "quadrupole_coupling_size_MHz": 45.4, "highest_NQR_line_MHz": 22.7}, "Sb1": {"Vzz_1e21_V_per_m2": -20.7, "asymmetry": 0.0, "Vzz_axis": "along c", "isotope": "121Sb", "quadrupole_coupling_size_MHz": 272, "highest_NQR_line_MHz": 81.6}, "Sb2": {"Vzz_1e21_V_per_m2": 6.13, "asymmetry": 0.33, "Vzz_axis": "along c (towards a neighbouring Hf)", "isotope": "121Sb", "quadrupole_coupling_size_MHz": 80.5, "highest_NQR_line_MHz": 23.6}}}, "structure": {"cell": {"a": 3.908, "c": 8.685}, "sites": [["Hf", "2g", 0, 0.5, 0.2605], ["Ga", "1a", 0, 0, 0], ["Sb", "1b", 0.5, 0.5, 0], ["Sb", "2g", 0, 0.5, 0.6151]], "relaxed_in": "r²SCAN", "starting_structure": "a calculated one from the Materials Project"}, "ground_state": {"method": "r²SCAN", "program": "dft", "energy_above_hull_meV_per_atom": 0, "magnetic_order": "none"}, "notes_on_the_results": {"notes": ["By Löwdin's projections, Sb1's p orbital along the axis of Vzz holds 1.28 electrons, and the two across it 1.03 each on average; Sb2's p orbital along the axis of Vzz holds 1.14 electrons, and the two across it 1.18 each on average. These counts move charge from anions to cations, so they compare only between sites with like neighbours, and to about 0.03 electron. They can explain a change of tens of percent in a gradient, but no smaller one.", "At Hf and Ga, a coarser mesh of k-points may change the gradient by up to a quarter, or by 0.04 × 10²¹ V/m² where it is small.", "Where the asymmetry is near 1, Vzz's sign and axis say little."]}, "run_times": {"this_property": ["r²SCAN single point with electric field gradients (6 atoms, 2,904 k-points): 21 s on 16 vCPUs (Intel Xeon).", "r²SCAN single point with electric field gradients (6 atoms, 1,440 k-points): 20 s on 4 vCPUs (AMD EPYC).", "r²SCAN single point (6 atoms, 648 k-points): 14 s on 4 vCPUs (AMD EPYC).", "Together these used 7.9 vCPU-minutes."]}}